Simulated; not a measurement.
{"series": "The residual resistivity of RuAl (CsCl type) with Al on sites of Ru", "what_changes": "their number", "about": "These values are gathered from the members' own records, and the series may have further members that aren't given here. A pair of members is compared in the methods that have both. The methods disagree on it if two put it in opposite orders, each by more than any stated margin, and it's otherwise too close to tell if one is within that margin. Signs are counted likewise. A percentage is null where the mean size is within the margin. Agreement between methods doesn't show that they're right.", "quantities": [{"quantity": "the residual resistivity, in µΩ·cm", "methods_and_checks": ["The Kubo–Greenwood formula on plane-wave DFT in VASP, with our own extrapolation from an added scattering rate η to none, in three random supercells of about 200 sites, with their atoms at rest after relaxations by a learned potential and then PBEsol. The cells' scatter leaves a value unsure by several per cent or more, in all the methods alike, so close members' order is unsure. We didn't calculate whether a crystal would hold so much disorder. We compared about 680 of our results with about 3 defects for each 100 sites, in PBEsol, with the dilute limit by another method and program, which they needn't match exactly. In hosts with ample carriers, about 530 defects with no spin gave a median of 0.99 times that limit, with four fifths between 0.78 and 1.22 times, and all between 0.3 and 2.5. Another 70 weak scatterers, whose limit is under 5 µΩ·cm, gave 0.8 to 2.3 times, and 34 that were run with spin 0.2 to 1.9. In semimetals and other hosts with few carriers, 46 gave 0.1 to 3.3 times. That leaves out the cases that we call unresolved and ten whose guests lay in another place, and no larger amount was compared. The functionals share these errors, so their spread is no bound on them. This method narrowly passed its lab check on crystals. r²SCAN (or PBEsol, for three with moments) was off by a factor of 1.32 on average, where our limit for passing is 1.35, against the measured residual resistivities of 21 crystals with 2 to 26% of vacancies or solutes. It gave 0.6 to 1.3 times the measured value, but 3.5 times for one nitride whose perfect crystal is unstable. It put in the right order all ten pairs that differ only in amount, and whose measured values differ by over 20%. None had interstitials or exchanged atoms, and none was of NiAl, TiN, Ru, Mo, Rh or Ir."], "members": [{"member": "2.8 for each 100 of all its sites, which is 6% of its Ru sites", "r²SCAN": 24.7, "PBEsol": 25.3, "LDA": 25.3}, {"member": "6.1 for each 100 of all its sites, which is 12% of its Ru sites", "r²SCAN": 57.0, "PBEsol": 57.2, "LDA": 57.0}, {"member": "11.8 for each 100 of all its sites, which is 24% of its Ru sites", "r²SCAN": 124.0, "PBEsol": 124.0, "LDA": 123.0}], "agreement": {"margin": 2.0, "all methods": {"on_each_member's_sign": {"agree": 3, "disagree": 0}, "on_each_pair's_order": {"agree": 3, "disagree": 0}}, "PBEsol against r²SCAN": {"on_each_member's_sign": {"agree": 3, "disagree": 0}, "on_each_pair's_order": {"agree": 3, "disagree": 0}, "mean_difference": 0.267, "mean_absolute_difference_as_percent_of_the_mean_size": 0.4, "mean_absolute_difference_in_changes_between_members_as_percent_of_their_mean_size": 0.6}, "LDA against r²SCAN": {"on_each_member's_sign": {"agree": 3, "disagree": 0}, "on_each_pair's_order": {"agree": 3, "disagree": 0}, "mean_difference": -0.133, "mean_absolute_difference_as_percent_of_the_mean_size": 0.8, "mean_absolute_difference_in_changes_between_members_as_percent_of_their_mean_size": 1.6}}}]}